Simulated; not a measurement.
{"formula": "CuCrP2Se6", "space_group": "C2", "property": "dielectric response", "method": {"name": "r²SCAN+rVV10 finite displacements for the vibrations and the Born charges, by forces and Berry phases, and PBEsol+U (U = 2.8 eV on Cr) perturbation theory for the electronic permittivity, at 0 K, in its magnetic order", "program": "dft", "known_error": "In our tests on magnetic insulators, nearly all with a U, PBEsol's electronic permittivity on its own structures was typically 17% above the measured one (17 crystals, whose mean errors ran from 5 to 40%), and in CrN, where it stood in as it does here, both permittivities were about 35% above those of one measured film, but no tested crystal was made of layers or chains."}, "notes": ["The indices and the reflectance, at normal incidence, hold well below the gap and above the vibrations, and the polarisability is by Clausius and Mossotti's relation. A single permittivity is a mean over directions, and the single index and the reflectance follow from the mean electronic permittivity. The principal indices are listed lowest first, and the birefringence is their spread.", "Tensors have x along a and y in the plane of a and b, and a Born tensor is that of the atom at its site's listed position, with a row for each direction of the field. An element's sites are numbered in the structure's order.", "The listed frequencies are harmonic, at Γ and transverse, with each degenerate set given once. Stability away from Γ wasn't calculated.", "The remaining notes are on the crystal's structure and ground state.", "Without a U, the gap in r²SCAN+rVV10 of a compound with moments on an open d shell can be several times too narrow.", "r²SCAN+rVV10 can choose the wrong magnetic order, or give one to a crystal that really has none."], "caution": "Some of these results are doubtful; see the notes after them.", "structure": {"cell": {"a": 6.205, "b": 10.751, "c": 6.946, "beta": 106.89}, "sites": [["Cu", "2a", 0, 0, 0], ["Cr", "2a", 0, 0.6597, 0], ["P", "4c", 0.0536, 0.3269, 0.1654], ["Se", "4c", 0.2347, 0.8205, 0.2441], ["Se", "4c", 0.2422, 0.502, 0.246], ["Se", "4c", 0.2383, 0.658, 0.7549]], "relaxed_in": "r²SCAN+rVV10", "starting_structure": "a calculated one from the Materials Project"}, "values": {"static_permittivity": null, "electronic_permittivity": 16.0, "ionic_permittivity": null, "refractive_index": 4.0, "principal_refractive_indices": [2.786, 4.457, 4.509], "birefringence": 1.723, "reflectance_below_the_gap": 0.36, "electronic_polarisability_Å3_per_formula_unit": 44.1, "static_permittivity_tensor": null, "electronic_permittivity_tensor": [[20.3, 0, -0.34], [0, 19.9, 0], [-0.34, 0, 7.77]], "born_charges_e": [{"site": "Cu", "mean": 1.45, "tensor": [[1.77, 0, 0.02], [0, 1.86, 0], [0.01, 0, 0.71]]}, {"site": "Cr", "mean": 1.3, "tensor": [[1.59, 0, 0.04], [0, 1.52, 0], [0, 0, 0.79]]}, {"site": "P", "mean": 1.64, "tensor": [[2.3, -0.43, 0], [0.39, 2.32, -0.02], [-0.06, 0.01, 0.3]]}, {"site": "Se1", "mean": -1.02, "tensor": [[-1.24, -0.41, -0.12], [-0.3, -1.42, -0.61], [0.02, -0.14, -0.4]]}, {"site": "Se2", "mean": -1.0, "tensor": [[-1.04, 0.21, -0.49], [0.35, -1.57, 0.39], [-0.09, 0.1, -0.39]]}, {"site": "Se3", "mean": -0.99, "tensor": [[-1.7, -0.06, 0.57], [-0.15, -1.02, -0.2], [0.13, 0, -0.26]]}], "infrared_active_frequencies_cm-1": [21, 30, 32, 72, 76, 95, 116, 116, 126, 132, 134, 134, 144, 145, 158, 168, 169, 212, 242, 243, 251, 304, 432, 433, 434, 435, 490], "permittivity_that_each_adds": null, "other_optical_frequencies_cm-1": [], "highest_polar_longitudinal_frequency_cm-1": 490}, "ground_state": {"method": "r²SCAN+rVV10", "program": "dft", "energy_above_hull_meV_per_atom": 0, "magnetic_order": "ferromagnetic", "kind_of_order_is_decided_in_this_method": false}, "notes_on_the_results": {"notes": ["Perturbation theory here doesn't take r²SCAN with spin, so the electronic permittivity is PBEsol+U's, on the same structure. HSE06 gave no electronic permittivity. The response to a field didn't converge with the k-points of our usual mesh, and no finer one was run. So PBEsol stood in for HSE06, with a U of 2.8 eV on Cr. In our tests PBEsol+U's value was 8 to 34% above HSE06's in seven magnets, and 81% in one with a narrow gap, so it doesn't compare well with another crystal's in HSE06.", "Light that passes straight through the layers has indices of 4.457 and 4.506, which differ by 0.049.", "The static permittivity is too unsure to count as a result. It rests on a polar vibration so soft, at 21 cm⁻¹, that a small error in the forces would change it by more than a fifth. As calculated, the static permittivity would be 37.0 along b, and from 9.26 to 48.2 in the plane of a and c, with a mean of 31.5. The polar vibrations' mean frequency, weighted by what each adds and taken over inverse squares, is only roughly 24 cm⁻¹.", "The lowest optical vibration's kinetic energy is 81% Cu and 16% Se, and the highest one's 97% P.", "With so narrow a gap the electronic permittivity can be far off.", "For comparison, the crystal was relaxed again and calculated wholly in PBEsol, with a U of 2.8 eV on Cr, without dispersion forces. Its volume there is 0.1% larger. Its gap on the k-mesh is then 0.39 eV. That gives a mean electronic permittivity of 16.95 and a static one of 25.0, with the lowest vibration at 38 cm⁻¹. That relaxation, and any run in PBEsol with phonons or Berry phases, count in this record's times, but not in its values.", "A separate calculation in HSE06, on the structure that is given, and free to go on to a finer k-mesh, gave a mean electronic permittivity of 8.70. HSE06 was usually the nearer to measurement in our tests on magnets, so this record's electronic permittivity and indices may be too high by more than its known error says. But with so narrow a gap HSE06's can be far off too.", "The remaining notes are on the crystal's structure and ground state.", "The magnetic order is undecided, since the lowest states are too close to rank with confidence.", "The gap depends on the order: in r²SCAN+rVV10 and on the same k-points, another state, with opposed spins and no net moment, has a gap that is 0.18 eV wider."]}, "run_times": {"this_property": ["r²SCAN+rVV10 finite-difference Γ-point phonons with their ground state, 2 runs (10 atoms, spin-polarised): 6.1 min (100 k-points) and 20 min (448 k-points) on 16 vCPUs (AMD EPYC).", "r²SCAN+rVV10 single point with Berry-phase polarisation, 31 runs (10 atoms, 6×6×6 k-mesh, spin-polarised): 22 to 48 s each on 16 vCPUs (AMD EPYC), summing to 20 min.", "HSE06 single point (10 atoms, 36 k-points, spin-polarised): 52 s on 16 vCPUs (AMD EPYC).", "HSE06 DFPT permittivity and Born charges with their ground state (10 atoms, 36 k-points, spin-polarised): 30 min on 32 vCPUs (AMD EPYC).", "PBEsol+U single point, 20 runs (10 atoms, spin-polarised): from 9 s (3×3×3 k-mesh, light settings) to 46 s (192 k-points) on 4 vCPUs (AMD EPYC), summing to 6.2 min.", "PBEsol+U search for the lowest filling of the orbitals, 3 runs (10 atoms, 18 k-points, spin-polarised, light settings): 12 to 14 s each on 4 vCPUs (AMD EPYC), summing to 38 s.", "PBEsol+U single point with band energies, 6 runs (10 atoms, 180 k-points, spin-polarised): from 21 s (bands at 68 k-points) to 1.8 min (bands at 199 k-points) on 16 vCPUs (AMD EPYC), summing to 4.3 min.", "PBEsol+U DFPT permittivity and Born charges with their ground state (10 atoms, 180 k-points, further k-points of its own for the field's response, spin-polarised): 3.5 min on 16 vCPUs (AMD EPYC).", "PBEsol+U relaxation, 2 runs (10 atoms, spin-polarised): 19 s (180 k-points, 2 steps) and 28 s (100 k-points, 8 steps) on 16 vCPUs (AMD EPYC).", "PBEsol+U DFPT Γ-point phonons, permittivity and Born charges with their ground state (10 atoms, 180 k-points, further k-points of its own for the field's response, spin-polarised): 4.6 min on 16 vCPUs (AMD EPYC).", "PBEsol+U DFPT Γ-point phonons with their ground state (10 atoms, 800 k-points, spin-polarised): 6.3 min on 16 vCPUs (AMD EPYC).", "Together these used 34 vCPU-hours."]}}